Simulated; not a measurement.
{"formula": "Sr6P2NS", "space_group": "P2_1/c", "property": "band gap", "method": {"name": "HSE06, without phonons or spin–orbit coupling", "program": "dft", "known_error": "In our tests HSE06 left no gap in two magnets that are measured to have one of about 1 eV or more."}, "notes": ["The calculation keeps the crystal's symmetry, so it could miss a gap that needs orbitals or charges to order, or atoms to pair."], "caution": "The crystal's structure or ground state is in some doubt; see the notes after the results.", "values": {"band_gap_eV": 0.0}, "structure": {"cell": {"a": 7.016, "b": 7.871, "c": 12.436, "beta": 124.57}, "sites": [["Sr", "4e", 0.1017, 0.2069, 0.435], ["Sr", "4e", 0.2368, 0.6738, 0.4361], ["Sr", "4e", 0.3623, 0.0476, 0.2335], ["P", "4e", 0.2076, 0.0944, 0.7486], ["N", "2a", 0, 0, 0], ["S", "2d", 0.5, 0, 0.5]], "relaxed_in": "r²SCAN+rVV10", "starting_structure": "a calculated one from the Alexandria database"}, "ground_state": {"method": "r²SCAN+rVV10", "program": "dft", "energy_above_hull_meV_per_atom": 82, "band_gap_eV": 0.0, "magnetic_order": "ferromagnetic", "kind_of_order_is_decided_in_this_method": false}, "notes_on_the_results": {"notes": ["The valence and conduction bands overlap, by at least 0.39 eV.", "It isn't counted as a half-metal in HSE06: the minority spin has a gap of 2.00 eV, but the Fermi level lies at or beyond its upper edge.", "The remaining notes are on the crystal's structure and ground state.", "The magnetic order is undecided, since a rougher run with opposed spins, which are slight within the atomic spheres, ended near or below parallel spins and wasn't followed up. DFT often gives a metal weak moments that the real one lacks, so this one's may not be real."]}, "run_times": {"this_property": ["HSE06 single point with band energies (20 atoms, 36 k-points, bands at 9 k-points, spin-polarised): 98 s on 32 vCPUs (Intel Xeon)."]}}